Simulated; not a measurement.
{"formula": "Sb2S", "space_group": "P-3m1", "property": "optical response and colour of a metal", "method": {"name": "r²SCAN+rVV10", "program": "dft", "known_error": "In our tests on 21 metals, its reflectance near 633 nm missed the measured one by 4 percentage points in the median, but by 19 to 28 in copper, TiN and AuAl₂, and in an earlier test by 38 in VN."}, "notes": ["The spectrum is that of independent particles, without local fields or spin–orbit coupling. The free electrons' damping isn't calculated, but taken as 0.1 eV. The transitions between bands are smeared by 0.1 eV, and their lifetimes, which would smooth peaks and dips, are left out.", "A reflectance is a flat surface's at normal incidence, and the colour is that of its mirror reflection in daylight. They and ε are means over polarisations. The film is free-standing and has that mean ε, and the sunlight is AM1.5G. The sphere is far smaller than the wavelength, and a value for a range is a mean over photon energy.", "Local fields would change ε most for light polarised perpendicular to its layers."], "caution": "Some of these results are doubtful; see the notes after them.", "structure": {"cell": {"a": 4.096, "c": 16.978}, "sites": [["Sb", "2c", 0, 0, 0.3291], ["Sb", "2d", "1/3", "2/3", 0.0988], ["Sb", "2d", "1/3", "2/3", 0.4234], ["S", "1a", 0, 0, 0], ["S", "2d", "1/3", "2/3", 0.8224]], "relaxed_in": "r²SCAN+rVV10", "starting_structure": "a calculated one from the Alexandria database"}, "values": {"unscreened_plasma_energy_of_free_electrons_eV": null, "polarisation_of_plasmon_and_onset": "none, as they are those of the mean ε", "lowest_plasmon_eV": null, "interband_onset_eV": null, "reflectance_percent": {"450 nm": 57, "550 nm": 55, "633 nm": 53, "650 nm": 52}, "permittivity_at_633_nm": {"ε1": 26, "ε2": 24}, "interband_ε2": {"0.5 eV": 27, "0.75 eV": 21, "1 eV": 16, "1.25 eV": 14, "1.5 eV": 13, "2 eV": 27, "3 eV": 24, "5 eV": 6.4}, "colour_CIELAB": {"L*": 79, "a*": 0, "b*": -2, "C*": 2}, "sunlight_absorbed_by_an_opaque_piece_percent": 49, "daylight_through_a_10_nm_film_percent": 14, "width_of_hyperbolic_range_eV": 0.0, "absorption_of_a_small_sphere_in_water_um2_per_um3": {"400 to 700 nm": 7.7, "700 to 1350 nm": 2.9}, "mean_interband_ε2_from_800_to_2500_nm": 17}, "ground_state": {"method": "r²SCAN+rVV10", "program": "dft", "energy_above_hull_meV_per_atom": 66, "magnetic_order": "none"}, "notes_on_the_results": {"notes": ["In this method it is a semimetal, whose few free carriers depend on how the Fermi level is smeared. Their plasma energy comes out about 0.9 eV (1.0 across c and 0.6 along c), which is too rough to count as a value, and the plasmon gets none either.", "Up to 8 eV, the mean ε₂ of the transitions between bands has a local peak of 31 at 2.5 eV. It is already over 1 at 0.3 eV, the lowest energy that is looked at, so no onset is given.", "At 633 nm, depending on the polarisation, it reflects 56% across c and 48% along c, a contrast of 7 points by the unrounded values.", "The absorption of a small sphere of it in water has no strong, clear peak between 0.5 and 5 eV, but rises to 64 μm² per μm³ by 5 eV. The sphere's plasmon needs ε₁ near −3.5 and a small ε₂.", "From 7.36 eV to 8 eV, the highest that is looked at, ε₁ is negative for one polarisation and positive for another, and that is the widest of several such stretches. But to count as hyperbolic it has to be larger in size than ε₂ in both, and no such range is 0.05 eV wide. Within that stretch it comes nearest at 7.80 eV, where ε is −1.4 + 3.1i across c and 0.94 + 3.8i along c.", "The remaining notes are on the crystal's structure and ground state.", "The ground state's bands, in r²SCAN+rVV10, touch or overlap only slightly, and that functional can close a real gap."]}, "run_times": {"this_property": ["r²SCAN+rVV10 single point with independent-particle optics (9 atoms, 225 k-points, 68 empty bands): 19 min on 4 vCPUs (AMD EPYC)."]}}